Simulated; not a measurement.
{"property": "adsorption energy", "adsorbate": "F", "adsorbate_name": "fluorine atom", "adsorbate_formula": "F", "surface": "bare β-Mo₂N(001)", "series": ["Adsorption of single atoms on bare β-Mo₂N(001), changing the element", "Adsorption of the radicals CH3, NH2, OH and F on bare β-Mo₂N(001), changing the element", "Adsorption of F on the bare (100) faces of cubic nitrides and carbides, changing the compound"], "definition": "The energy of the slab with one adsorbate, less those of the relaxed clean slab and the free adsorbate, so that a negative one means binding. It has no zero-point, thermal or spin–orbit term.", "method": "Plane-wave PAW DFT, with a dipole correction and Gaussian smearing of 0.2 eV, extrapolated to none. r²SCAN+rVV10 relaxed the slabs at a cutoff of 570 eV with a shifted 2×2 mesh, and their energies are single points with a Γ-centred 3×3 mesh. rev-vdW-DF2, vdW-DF2 and RPBE each relaxed the lowest structure and its references again, with no search of its own (so a looser form may be lower in it) and with the slab scaled to its own lattice, at 510 eV (570 for vdW-DF2). The free adsorbate is in a box, at Γ with 0.01 eV of smearing. The DFT code's cutoffs are the middle of a smooth edge, and its single points have its search for lower electronic states. The slab's runs have no spin, though r²SCAN+rVV10 would lower the clean one's free energy at this smearing by 0.04 eV by making it magnetic, which is probably an artefact.", "slab": "The slab was cut from the bulk crystal, with 4 atomic layers. The lowest 2 are held at the bulk's places. The best arrangements from annealing with the learned potential PET-MAD-S were at most 0.01 eV lower in DFT. Its cell has 64 Mo and 32 N, and one adsorbate on one side, which is 0.69 per nm².", "search": "The learned potential PET-MAD with D3 and another learned potential proposed poses from 128 starts and 8 further moves. DFT took a few steps in 10 trials, and went on to relax 4. The search didn't look for reactions with the surface or for sites beneath it, which may lie lower. Starts were put in contact, so a barrier may lie between the gas and a structure here.", "known_errors": "Against 5 measured energies of small molecules on RuO₂, IrO₂ and TiN, r²SCAN+rVV10 failed our check. It missed them by 0.47 eV on average (41% of their mean), mostly binding too strongly. The other methods' errors in the energies were 31% in rev-vdW-DF2, 17% in vdW-DF2 and 36% in RPBE. None of those adsorbates had F. Against the RPA on its own structures, on Cu, Ru, Mo and TiN, r²SCAN+rVV10 bound molecules more strongly by 0.42 eV on average (44%, in 38 cases), and atoms and radicals by 0.45 eV (12%, in 17). rev-vdW-DF2 did so by 21% and 13%. In 70 random cases, two searches that were at least as thorough as this one differed by over 0.05 eV in five (by up to 1.2 eV, or about 50%), and in a sixth only one of them found a minimum with the molecule whole. So a lower structure is missed in a few per cent or more. In 25 cases, 1.3 to 2 times the area moved the energy by 0.02 eV on average (1%), and 0.19 at most. On ten metallic faces two more held layers moved CO's and O's energies by 0.06 eV on average (2%), and by 0.13 at most.", "notes": ["The energies here count from a higher, metastable form."], "adsorption_energy_eV": {"r²SCAN+rVV10": -5.3, "rev-vdW-DF2": -5.26, "vdW-DF2": -5.33, "RPBE": -4.95}, "the_same_from_half_of_F2_eV": {"r²SCAN+rVV10": -4.44, "rev-vdW-DF2": -4.07, "vdW-DF2": -4.42, "RPBE": -3.97}, "in_r²SCAN+rVV10": {"geometry": {"about": "A bond here is a distance within 0.4 Å of the sum of two covalent radii, or 0.3 Å with H.", "binding": "It is bonded to 1 Mo of the surface. Within the slab 4 Mo–N bonds opened and 3 Mo–N bonds formed.", "bonds_to_the_surface": {"adsorbate F to surface Mo (which had 3 N among its neighbours)": {"ang": [1.92], "bond_index_ICOBI": [0.61]}}, "height_of_its_lowest_F_over_the_outermost_Mo_and_N_ang": 1.88, "largest_move_in_the_slab_but_for_H_ang": {"N": 3.03}, "shortest_distance_to_its_periodic_images_ang": 12.01}, "parts_of_the_energy_eV": {"straining_the_slab": 0.16, "joining_the_two_in_those_shapes": -5.46}, "rVV10's_term_within_the_whole_eV": -0.04, "bader_charges_e": {"net_on_the_adsorbate's_atoms": -0.69, "at_its_closest_bonds_before_and_after": {"surface Mo (which had 3 N among its neighbours)": [0.94, 1.3]}}, "work_function_clean_and_covered_eV": [3.79, 4.01], "d_band_centre_of_the_clean_site_from_the_fermi_level_eV": {"Mo": -0.35}, "moments_muB": {"free_adsorbate": 1.0, "clean_slab": 0.0, "slab_with_the_adsorbate": 0.0, "of_which_on_the_adsorbate_by_hirshfeld": 0.0}, "vibrations": {"about": "Harmonic and unscaled. The slab is fixed but for atoms bonded to the adsorbate (unless 6.5 or more times as heavy as their partner), so some modes are partly the slab's. The zero-point change is with all of it fixed. The adsorbed list has only modes with over 12% of their kinetic energy on the adsorbate. Modes against the surface are rough, and those under 100 cm⁻¹ aren't listed.", "adsorbed_per_cm": [569], "change_of_zero_point_energy_on_adsorption_eV": 0.05}, "other_relaxed_structures": [{"binding": "It is bonded to 1 Mo of the surface.", "closest_bonds": ["adsorbate F to surface Mo (which had 3 N among its neighbours), 1.92 Å"], "energy_from_the_same_zero_eV": -5.18}], "structure": {"about": "In Å, from the slab's nearest atom, with z along the outward normal.", "cell_ang": [[12.014, 0.0, 0.0], [0.0, 12.014, 0.0], [0.0, 0.0, 23.0]], "adsorbate": ["F 0.10 0.11 1.91"], "nearest_atoms_of_the_slab": ["Mo 0.00 0.00 0.00", "N 1.52 1.59 -0.01", "N -1.49 -1.48 0.18", "Mo 3.07 0.09 -0.16", "Mo 0.10 3.10 -0.25", "Mo 0.05 -2.96 -0.20", "Mo -2.99 0.04 -0.19", "N 0.08 0.08 -2.11", "Mo -1.43 1.54 -1.85", "Mo 1.52 -1.45 -1.85", "Mo 3.06 3.07 -4.18", "N 4.60 1.54 0.03", "Mo 4.54 4.54 -2.07", "Mo 1.60 1.59 -2.10"]}}, "as_the_other_functionals_relaxed_it": {"rev-vdW-DF2": {"lattice_longer_by_percent": 0.3, "bond_from_its_F_to_Mo_ang": 1.92}, "vdW-DF2": {"lattice_longer_by_percent": 2.9, "bond_from_its_F_to_Mo_ang": 1.96}, "RPBE": {"lattice_longer_by_percent": 1.0, "bond_from_its_F_to_Mo_ang": 1.94}}, "orbital_levels_from_the_vacuum_eV": {"about": "An empty level within 1.2 eV of the vacuum is left out.", "r²SCAN+rVV10": {"free_adsorbate": {"highest_filled": -10.74, "lowest_empty": -8.07}}}, "runs_below": "They are those on the slab with its adsorbate, and any that ran out of memory. The references' had like inputs, and are left out with their warnings. The first steps were stopped after six on purpose, which the DFT code can call a failure.", "run_times": ["relaxations with a learned potential, and not DFT (97 atoms): 8 s on one shared H100.", "search for poses with the learned potential PET-MAD-S 1.6.0 and D3 (97 atoms): 403 s on 16 vCPUs (Intel Xeon).", "r²SCAN+rVV10 first steps from several poses in the DFT code, 3 runs (97 atoms): 319 to 1,990 s each on 8 vCPUs (AMD EPYC, Intel Xeon).", "r²SCAN+rVV10 relaxation, 3 runs (97 atoms): 220 to 705 s each on 8 vCPUs (AMD EPYC).", "r²SCAN+rVV10 forces at displaced structures, for vibrations, in the DFT code (97 atoms): 1,272 s on 8 vCPUs (AMD EPYC).", "r²SCAN+rVV10 single point, 2 runs (97 atoms): 275 to 598 s each on 16 vCPUs (AMD EPYC).", "rev-vdW-DF2 relaxation (97 atoms): 262 s on 8 vCPUs (AMD EPYC).", "rev-vdW-DF2 single point (97 atoms): 65 s on 16 vCPUs (AMD EPYC).", "vdW-DF2 relaxation (97 atoms): 225 s on 8 vCPUs (AMD EPYC).", "vdW-DF2 single point (97 atoms): 78 s on 16 vCPUs (AMD EPYC).", "RPBE relaxation (97 atoms): 135 s on 8 vCPUs (AMD EPYC).", "RPBE single point (97 atoms): 71 s on 16 vCPUs (AMD EPYC)."]}